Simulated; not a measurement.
{"film": "amorphous In–Zn oxide (In:Zn = 1:2)", "defect": "one H in an oxygen vacancy", "method": "Plane-wave PAW DFT in VASP 6.6.1, with the potentials In_d, Ga_d_GW, Zn, O and H, at 450 eV, in a periodic amorphous cell of about 72 metal atoms, made self-consistent at the one k-point (¼, ¼, ¼). Each run begins with a rough one in PBEsol, which in a charged cell gives a BRMIX warning, as it starts from neutral atoms. Every run is a single point at a structure that r²SCAN relaxed in our DFT code, in a cell that a learned potential had quenched. A defect's structure is a minimum from a search about one site. It needn't be the lowest there, nor its charge the stable one. The cell has one defect for about 100 O, and a uniform background cancels any charge. Its O are matched to the perfect film's by the least movement, which also names any vacant site, and a distance from the defect is from the nearest of that site and its H. r²SCAN and LAK are meta-GGAs, and HSE06 is a screened hybrid. A shift is a core electron's binding energy, as XPS sees it, less its element's mean in the perfect cell. An initial-state shift has no hole, and is that of the depth of r²SCAN's 1s level, for the metals too. A shift with the hole comes from the cost in total energy of taking an electron from one atom's O 1s, In 3d, Ga 2p or Zn 2p shell and out of the cell, while the valence electrons relax, without spin, and the atoms and the other core electrons are held. That cost less the 1s level's depth is set against its mean over eight O, or two atoms of that metal, drawn at random from the perfect cell, and the difference is added to the initial-state shift. A defect's cell is aligned with the perfect one on the levels of the half of the atoms that lie furthest from the defect. The atoms described are any hydroxyl's O, the nearest metal to any H on metal and, where electrons are trapped, the nearby metal or pair of metals whose spheres gain most s electrons in r²SCAN. Beside an H, those must also match the metals that hold the electrons in our DFT code. If that leaves no O or no metal, the most changed one is added, which is that within 4 Å whose 1s level the defect moves most, up or down. In, Ga and Zn count as bonded to O within 2.65, 2.35 and 2.5 Å, and to H within 2.45, 2.2 and 2.25, and H to O within 1.3.", "film's_making": "The film is modelled by 7 cubic, periodic and stoichiometric cells of 156 atoms, with no surface and no hydrogen of their own. A learned potential cooled each from a melt, at 10 K/ps from 1,900 to 700 K, at no pressure. 1 more of this film's cells was dropped for beginning to crystallise. r²SCAN relaxed the cells to zero pressure, though a cube keeps a shear stress of about 1 GPa, and aged them: it put a vacancy (neutral, and +2) or a proton at each O, or a hydride beside each metal atom, relaxed, undid that and relaxed again, and kept any form that was over 0.04 eV lower with no O–O or metal–metal bond. A wider search can still find lower ones. A sputtered or ALD film isn't made so, and its structure may differ.", "known_errors": "An initial-state shift can have the wrong sign beside a defect: in our first 450 or so defects, r²SCAN's hole added 0.4 to 1.0 eV at a hydroxyl, and took 0.3 to 1.0 eV from a metal with trapped electrons, 0.2 ± 0.1 from a hydride's metal and 0.1 ± 0.2 from an O beside a vacancy. Beside a charged defect that was alone, with no free carriers, the shifts would be roughly 0.2 eV higher for each positive charge and lower for each negative one, which can be 100% of them, and that isn't added. The few drawn atoms leave the zero of the shifts with a hole unsure by about 0.04 eV, or 8% of a shift of 0.5 eV. In five defects' cells, a cutoff of 600 eV or four k-points moved r²SCAN's shifts by at most 0.01 eV, or 2% of their mean size. Between gases, such shifts were within about 5% of those of PySCF with all electrons, though each metal had only two or three gases. No larger cell was tried, and no second code has repeated a film.", "lab_check": "Against hydroxyls' measured O 1s shifts in eight crystalline hydroxides and oxyhydroxides, r²SCAN's were 14% (0.16 eV) off on average, mostly too small, which passes our bar of 25%. LAK's and HSE06's were 12% off. In amorphous InGaZnO₄, ZnGa₂O₄ and ZnAl₂O₄, seven separations of O 1s from a metal's line, less the same in that metal's own oxide, were 92% (0.23 eV) off in r²SCAN, which misses that bar, though the sources themselves scatter by 0.1 to 0.3 eV. The shifts of metal–metal bonds in GaSe and InSe had the right sign and were 33% too small, but are too few for a test. No shift at a vacancy or a hydride was checked.", "series": "XPS shifts: single H atoms in oxygen vacancies in amorphous In–Zn oxide (In:Zn = 1:2)", "cell": {"name": "cell 3, site 80", "atoms_with_no_defect": "In24 Zn48 O84", "side_Å": 12.44, "film's_density_g/cm³": 6.17}, "charge": "+1", "hydrogen_is": "H on metal", "metals_about_the_vacant_site_in_the_perfect_film": "Zn4", "atoms_within_4_Å_of_the_defect_or_described_below,_by_their_numbers_in_this_cell,_xyz_in_Å": "the vacant site: 0.19 0.08 -0.41; H 155: 0.00 0.00 0.00; Zn 71: -0.93 1.36 0.17; Zn 32: 1.69 -0.39 0.56; Zn 56: -0.77 -0.85 -1.89; Zn 41: 1.32 1.67 -1.74; O 114: 0.39 0.30 -2.88; O 143: 2.73 0.26 -1.02; O 87: -0.84 2.36 -1.59; O 97: -2.26 -1.44 -0.83; O 86: 1.84 0.87 2.07; O 154: 1.75 -2.21 1.19; Zn 62: 2.16 -0.71 -2.71; O 104: -0.63 2.81 1.43; O 113: -2.86 1.57 0.46; O 120: 1.64 3.06 -0.39; Zn 50: 1.32 2.73 1.51; Zn 64: -2.53 -2.24 0.99; O 117: 2.18 -2.53 -2.03; Zn 26: -3.60 0.16 -0.67; O 129: -1.18 0.66 3.55; O 100: -0.73 -2.33 -3.23; Zn 45: -0.83 1.97 -3.62; Zn 70: 1.94 -3.48 -0.27; In 3: 0.88 0.04 3.89", "atoms": [{"line": "O 1s of atom 114", "is": "the most changed O within 4 Å", "neighbours_(and_how_many_O_each_metal_has)": "Zn at 1.91 Å (3 O), Zn at 2.00 Å (5 O), Zn at 2.04 Å (4 O), Zn at 2.20 Å (5 O)", "from_the_defect_Å": 2.49, "in_the_perfect_film": "Zn at 2.05 Å (5 O), Zn at 2.08 Å (4 O), Zn at 2.09 Å (4 O), Zn at 2.11 Å (5 O), Zn at 2.36 Å (6 O)", "moved_from_there_Å": 0.43, "initial-state_shift_in_r²SCAN_eV": 0.36, "of_which_the_change_from_the_perfect_film_eV": 0.38, "shift_with_the_hole_eV": {"r²SCAN": 0.23, "LAK": 0.24, "HSE06": 0.22}}, {"line": "Zn 2p of atom 71", "is": "the nearest metal to an H on metal", "neighbours": "O at 1.94, 1.96 and 2.03 Å; H at 1.66 Å; nearest metal Zn at 2.95 Å", "from_the_defect_Å": 1.66, "in_the_perfect_film": "O at 1.88, 1.94, 1.95 and 2.11 Å; nearest metal Zn at 2.83 Å", "moved_from_there_Å": 0.1, "initial-state_shift_in_r²SCAN_eV": 0.69, "of_which_the_change_from_the_perfect_film_eV": 0.77, "shift_with_the_hole_eV": {"r²SCAN": 0.3, "LAK": 0.25, "HSE06": 0.31}}], "other_atoms_within_4_Å": {"columns": "the atom (and its neighbours), its distance from the defect in Å, its initial-state shift in r²SCAN, and the change in that from the perfect film, in eV", "rows": ["Zn 32 (3 O and 1 H, was 4 O) 1.82 0.53 0.85", "Zn 56 (3 O and 1 H, was 4 O) 2.00 1.02 0.94", "Zn 41 (5 O, was 6 O) 2.36 0.20 0.24", "O 143 (InZn3) 2.62 0.28 0.26", "O 87 (Zn5) 2.77 0.07 0.14", "O 97 (InZn3) 2.81 0.37 0.32", "O 86 (InZn3) 2.91 0.36 0.08", "O 154 (Zn4) 3.06 0.03 0.10", "Zn 62 (4 O) 3.13 0.12 -0.04", "O 104 (InZn3) 3.22 -0.45 0.05", "O 113 (In2Zn2) 3.29 -0.04 0.00", "O 120 (InZn3) 3.31 -0.20 0.18", "Zn 50 (4 O) 3.38 -0.23 0.04", "Zn 64 (4 O) 3.52 0.27 0.04", "O 117 (Zn4) 3.66 0.19 0.07", "Zn 26 (4 O) 3.67 0.08 0.05", "O 129 (In3Zn) 3.80 0.01 0.02", "O 100 (InZn3) 3.83 0.16 0.28", "Zn 45 (5 O) 3.87 0.28 0.20", "Zn 70 (4 O) 3.97 -0.06 -0.01", "In 3 (6 O) 3.99 0.32 0.06"]}, "initial-state_shifts_in_r²SCAN_of_the_cell's_83_O": {"mean_change_from_the_perfect_film_of_the_12_within_4_Å_eV": 0.16, "greatest_eV": {"here": 0.67, "at_the_same_sites_in_the_perfect_film": 0.62}, "number_over_+0.8_eV": {"here": 0, "at_the_same_sites_in_the_perfect_film": 0}}, "rough_addition_to_the_shifts_beside_the_defect_if_it_were_alone,_with_no_background_or_free_carriers,_as_a_point_charge_in_the_film's_calculated_static_permittivity_eV": 0.19, "mean_seconds_for_one_hole_on_16_vCPUs,_with_the_last_two_starting_from_r²SCAN's_orbitals": {"the start in PBEsol": 221, "r²SCAN": 370, "LAK": 341, "HSE06": 2028}, "run_times": ["r²SCAN ground state, with core levels and field gradients, in VASP, 2 runs (156 atoms): 479 to 632 s each on 16 vCPUs (AMD EPYC, Intel Xeon).", "single points with a core hole in r²SCAN, then LAK, then HSE06, in VASP, 2 runs (156 atoms): 2,624 to 3,299 s each on 16 vCPUs (Intel Xeon).", "LAK ground state, with core levels and field gradients, in VASP (156 atoms): 667 s on 16 vCPUs (Intel Xeon).", "HSE06 ground state, with core levels and field gradients, in VASP (156 atoms): 2,549 s on 16 vCPUs (AMD EPYC)."]}